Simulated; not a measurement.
{"formula": "RbCdI3·H2O", "space_group": "Cc", "property": "Bader charges", "method": {"name": "r²SCAN+rVV10, with Bader's analysis of the density", "program": "our DFT code", "known_error": "In our tests on over 100 crystals, our DFT code's and VASP's mean charges of an element differed by 0.01 e in the median, and by about 0.3 e at most, in perchlorates, where our DFT code's match a calculation with all the electrons."}, "notes": ["Sites are numbered by element in the order of the structure's list, and are given only where an element's atoms differ by 0.05 e or more.", "A Bader charge is not an oxidation state: in a salt it's usually smaller, and in an alloy it also counts how the atoms share the space.", "Our own script averages the atoms' charges, and gives any maximum of the density on a bond between two like atoms of a non-metal or metalloid to those atoms.", "The values leave out spin–orbit coupling.", "The remaining notes are on the crystal's structure and ground state.", "The gap in r²SCAN+rVV10 is typically 20 to 30% too narrow, by our tests.", "With spin–orbit coupling a gap in r²SCAN+rVV10 is usually too narrow, so it needn't be nearer the real one than the gap without."], "structure": {"cell": {"a": 10.928, "b": 9.801, "c": 8.781, "beta": 90.88}, "sites": [["Rb", "4a", 0, 0.1122, 0], ["Cd", "4a", 0.1093, 0.4669, 0.6716], ["O", "4a", 0.4981, 0.3578, 0.8247], ["H", "4a", 0.0659, 0.19, 0.3733], ["H", "4a", 0.4268, 0.3063, 0.8549], ["I", "4a", 0.1973, 0.2038, 0.6634], ["I", "4a", 0.2824, 0.3287, 0.1626], ["I", "4a", 0.4471, 0.0077, 0.4187]], "relaxed_in": "r²SCAN+rVV10", "starting_structure": "a calculated one from the Materials Project"}, "values": {"mean_charges_e": {"Rb": 0.86, "Cd": 0.8, "O": -1.22, "H": 0.59, "I": -0.54}, "charges_of_unlike_sites_e": {"I1": -0.57, "I2": -0.57, "I3": -0.47}, "mean_basin_volumes_Å3": {"Rb": 29.6, "Cd": 22.4, "O": 20.2, "H": 2.9, "I": 51.9}}, "ground_state": {"method": "r²SCAN+rVV10", "program": "our DFT code", "energy_above_hull_meV_per_atom": 11, "magnetic_order": "none"}, "run_times": {"this_property": ["Our DFT code, r²SCAN+rVV10 single point with Bader charges (16 atoms, 100 k-points): 30 s on 16 vCPUs (AMD EPYC)."]}}